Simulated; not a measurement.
{"formula": "Ru3Se8", "space_group": "R-3", "property": "Mössbauer parameters", "of": {"nucleus": "99Ru"}, "method": {"name": "r²SCAN", "program": "dft", "known_error": "In our tests its isomer shifts missed 11 measured ones by 0.06 mm/s on average, of a range of 1.9."}, "notes": ["The parameters are for atoms at rest. Velocities are for the γ ray of 89.4 keV. The coupling is eQVzz, for the excited level's tabulated quadrupole moment Q of +231 mb (Stone, IAEA, INDC(NDS)-0833, 2021).", "The hyperfine field rests on the calculated magnetic order, leaves out its orbital and dipolar parts, which can be as large, and isn't given as a value. In our tests on two oxides, with parallel spins, it was 0.9 and 2.9 times the measured one.", "The isomer shift is against Ru metal, from the density at the nucleus by a straight line that is fitted to the measured shifts of 11 sites. Four of those are complex ions, which we calculated in salts of our own choice. We haven't compared this nucleus's calculated couplings with measured ones.", "The gradients are those of the magnetic state, whose order, uneven filling of the orbitals or slight distortion can give a site a gradient or an asymmetry that the structure's symmetry forbids.", "A range runs over a site's atoms, which the magnetic state makes differ."], "caution": "The crystal's structure or ground state is in some doubt; see the notes after the results.", "values": {"sites": {"Ru": {"isomer_shift_mm_per_s": -0.52, "quadrupole_coupling_mm_per_s": {"from": 0.36, "to": 0.38}, "Vzz_1e21_V_per_m2": {"from": 4.64, "to": 4.86}, "asymmetry": {"from": 0.31, "to": 0.44}, "contact_hyperfine_field_T": null}}}, "structure": {"cell": {"a": 8.59, "c": 10.222}, "sites": [["Ru", "9d", 0.5, 0, 0.5], ["Se", "6c", 0, 0, 0.121], ["Se", "18f", 0.014, 0.2665, 0.3705]], "relaxed_in": "r²SCAN", "starting_structure": "a calculated one, made by putting other elements into a structure from the Materials Project or the Crystallography Open Database and relaxing it with the learned potential PET-OMat"}, "ground_state": {"method": "r²SCAN", "program": "dft", "energy_above_hull_meV_per_atom": 67, "magnetic_order": "antiferromagnetic", "kind_of_order_is_decided_in_this_method": false}, "notes_on_the_results": {"notes": ["At Ru the calculation gives a contact hyperfine field of size 0.0 to 3.2 T.", "By Löwdin's projections, Ru's d orbitals hold 7.32 electrons, and dxy + dx²−y² − (dxz + dyz)/2 − dz² is +0.16, with z along the axis of Vzz. These counts move charge from anions to cations, so they compare only between sites with like neighbours, and to about 0.03 electron. A positive imbalance makes Vzz more positive, but uneven p orbitals, which aren't counted, often outweigh it.", "The remaining notes are on the crystal's structure and ground state.", "The magnetic order is undecided, since the lowest states are too close to rank with confidence. DFT often gives a metal weak moments that the real one lacks, so this one's may not be real."]}, "run_times": {"this_property": ["r²SCAN single point with electric field gradients, 2 runs (22 atoms, spin-polarised): 2.8 min (192 k-points) and 9.2 min (432 k-points) on 16 vCPUs (AMD EPYC).", "r²SCAN single point (22 atoms, 216 k-points, spin-polarised): 3.4 min on 16 vCPUs (AMD EPYC).", "Together these used 4.1 vCPU-hours."]}}